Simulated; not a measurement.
{"step": "Zn(C2H5)2F* → Zn(C2H5)F* + C2H5*", "face": "W(110)", "about": "Part of a network of reactions for the thermal atomic layer deposition of W on itself. The slab was cut from the crystal at rev-vdW-DF2's lattice (a = 3.172 Å), and is 6.7 Å thick, with its lowest 50% of atoms held. In rev-vdW-DF2's tests of this slab with Cl, CO and an adatom, a finer k-mesh than the energies' moved an energy of adsorption by up to 0.04 eV (2.1%), a wider cell (where the site was the same) by 0.010 eV (0.5%), and more held layers by 0.02 eV (0.8%), where the percentages are of those energies' mean size.", "method": "Plane-wave PAW DFT in our DFT code. rev-vdW-DF2 made the structures and vibrations, from starts that learned potentials proposed, and r²SCAN+rVV10, optB88-vdW and RPBE are single points on those structures. optB88-vdW is close kin to rev-vdW-DF2, so their agreement shows little, and RPBE has no dispersion, so it binds large fragments too weakly. A star marks what is adsorbed. Each fragment is alone in its cell on a clean face, where a film that grows is crowded and rough. Energies are electronic, with no zero-point energy unless they say so. The slab is W64, with its lowest 32 atoms held, in a cell of 1.14 nm² by 25 Å, with a dipole correction. Its k-mesh is 3×3 for structures and 3×3 for energies, which are extrapolated from a Gaussian smearing of 0.2 eV. Each energy had a search for lower electronic states. rev-vdW-DF2's also tested for a magnet, and the other methods have spin only where it found one. Wavenumbers are with the slab held still, so by the reduced mass the stretch of a bond to one of its atoms is too low, by up to about half where that atom is much the lighter. Reactants and products are each at their lowest found, and apart, from runs that aren't among those timed here. Atoms count as bonded within 1.22 times the sum of their covalent radii plus 0.1 Å, and hollows of different stacking aren't told apart.", "search": "The learned potential PET-MAD began 18 scans and 40 guesses with the bonds half made, and refined the lowest, which it also tried at 24 other places. Another learned potential climbed from 32 copies of the lowest tops. DFT tried 3 of the lowest paths, and a lower one may exist. Moves between sites and conformers are taken to be faster than the step. One calculator jumped between all these structures, which is the likely cause of any warning on its trajectory's energy.", "known_errors": ["Against 15 barriers of small molecules on Ru, Rh, Ir and NiAl, derived from measurements (three are those of functionals that match molecular beams, one of them RPBE), the mean absolute error was 0.41 eV (46% of the mean size) in rev-vdW-DF2, 0.50 (55%) in r²SCAN+rVV10, 0.35 (39%) in optB88-vdW and 0.16 (18%) in RPBE. On average rev-vdW-DF2 put the 7 from the gas 0.56 eV (77%) too low, the 5 splittings on the surface 0.29 eV (31%) too low and the 3 recombinations 0.28 eV (22%) too high. In rev-vdW-DF2, 29 differences between them of over 0.2 eV (0.87 on average) were 58% off, and 86% had the right sign. So rev-vdW-DF2 missed our pass mark (0.2 eV and 25%, with differences under 50% off and 85% right in sign). RPBE met it. Trends between faces are barely tested. No measured case had a halogen, a precursor or a large ligand, or was on Mo or a silicide.", "In all 26 whole reactions that were checked against tabulated enthalpies (of metal halides, carbonyls and RuO₄), all four methods put the way from the gaseous precursor to the film too far uphill, by a mean 1.6 to 1.9 eV a molecule (47% to 57% of the mean size). Their spread doesn't show this error, and how it's shared among the steps is unknown.", "A random 162 steps were searched again on PET-MAD alone, about three times as hard and from another seed. In rev-vdW-DF2 its top was over 0.1 eV lower (about 14% of a typical barrier) in 24, and that much higher in 11. Only 10 of the lower ones were converged saddles that lead to the products, and those were at most 0.5 eV lower.", "As a test of the program alone, VASP made r²SCAN+rVV10 single points on the same structures for 1099 steps of smaller fragments without spin. Its barriers differed from our DFT code's by a mean 0.004 eV (0.6% of their mean size), and by at most 0.03."], "outcome": "The top is a saddle that was converged on DFT's forces, with a negative curvature along its mode. DFT relaxations from its two sides gave the structures before and after it. Those could stop at 0.05 eV/Å, so either may be a shelf and no true minimum.", "top_above_the_reactants_eV": {"rev-vdW-DF2": 0.07, "r²SCAN+rVV10": 0.09, "optB88-vdW": 0.05, "RPBE": 0.01, "range": "0.08 eV, of values near zero (0.04 eV without RPBE)"}, "reaction_energy_eV": {"rev-vdW-DF2": -0.86, "r²SCAN+rVV10": -0.91, "optB88-vdW": -0.74, "RPBE": -0.95, "range": "0.21 eV, 24% of their mean size (0.17 eV without RPBE)", "signs": "agree"}, "rates": {"about": "By transition-state theory, at kT/h over the highest in free energy of the top and the two sides, with no tunnelling, diffusion or count of equivalent paths. Where two fragments meet, a constant is per site, and is to be multiplied by both coverages. The adsorbate's atoms vibrate harmonically on a rigid slab, with imaginary modes and those under 50 cm⁻¹ raised to that, which understates the entropy of what is loosely bound.", "°C": [200, 300, 400], "forward": {"rev-vdW-DF2_zero_point_change_to_the_top_eV": -0.02, "rev-vdW-DF2_prefactor_over_the_top_at_300_°C_per_s": "1.2e+13", "log10_rate_constant_per_s": {"rev-vdW-DF2": [12.5, 12.7, 12.8], "r²SCAN+rVV10": [12.3, 12.5, 12.6], "optB88-vdW": [12.7, 12.8, 12.9], "RPBE": [13.0, 13.1, 13.1], "range": [0.7, 0.6, 0.5], "range_without_RPBE": [0.4, 0.3, 0.3]}}, "backward": {"rev-vdW-DF2_zero_point_change_to_the_top_eV": -0.01, "rev-vdW-DF2_prefactor_over_the_top_at_300_°C_per_s": "1.7e+13", "log10_rate_constant_per_s": {"rev-vdW-DF2": [3.4, 5.1, 6.4], "r²SCAN+rVV10": [2.6, 4.5, 5.8], "optB88-vdW": [4.8, 6.3, 7.4], "RPBE": [2.9, 4.8, 6.1], "range": [2.2, 1.8, 1.6], "range_without_RPBE": [2.2, 1.8, 1.6]}}}, "in_rev-vdW-DF2": {"apart": {"Zn(C2H5)2F*": "Zn to 3 W; C to 1 W; H to 1 W; F to 1 W", "Zn(C2H5)F*": "Zn to 3 W; F to 1 W", "C2H5*": "C to 3 W; H to 1 W (×3); C to 1 W"}, "along_the_path": {"before": {"eV_against_the_top_on_the_structures_mesh": -0.06, "parting_Zn1–C2_Å": 2.23, "bonded": "Zn to 3 W; C to 1 W; H to 1 W; F to 1 W"}, "top": {"eV_against_the_top_on_the_structures_mesh": 0.0, "parting_Zn1–C2_Å": 2.43, "bonded": "Zn to 3 W; C to 1 W; F to 1 W"}, "after": {"eV_against_the_top_on_the_structures_mesh": -0.93, "parting_Zn1–C2_Å": 4.58, "bonded": "Zn to 3 W; C to 3 W; H to 1 W (×3); C to 1 W; F to 1 W"}}, "at_the_top": {"bonds_to_the_slab_Å": {"Zn1–W(s)": [2.64, 2.89, 2.95], "C2–W(s)": [2.24], "F16–W(s)": [2.01]}, "own_bonds_Å": {"Zn1–C2": 2.43, "C2–C5": 1.53, "Zn1–C9": 1.98, "C9–C12": 1.52, "Zn1–F16": 2.17}, "bader_charge_e": -0.83, "bader_charges_e": {"Zn1": 0.55, "C2": -0.41, "C5": 0.02, "C9": -0.25, "C12": 0.03, "F16": -0.7}, "work_function_eV": {"clean": 5.02, "with_it": 4.73}, "d_band_centre_of_the_bonded_atoms_when_clean_eV": 0.0, "largest_move_of_a_slab_atom_Å": 0.22, "wavenumbers_cm-1": "212i 13 39 59 66 73 86 111 131 137 147 213 220 233 237 265 408 438 485 615 793 895 924 936 986 996 1103 1115 1176 1209 1286 1352 1356 1400 1408 1431 1435 1442 2543 2876 2895 2905 2929 2949 2954 2969 2988 2992", "structure_Å": "Zn1 0.00 0.00 2.26; C2 1.73 -1.70 2.44; H3 1.85 -0.85 3.13; H4 2.80 -1.81 2.08; C5 1.30 -2.94 3.21; H6 1.82 -3.03 4.17; H7 1.50 -3.87 2.64; H8 0.21 -2.93 3.41; C9 -0.26 0.97 3.97; H10 -0.33 0.18 4.73; H11 0.65 1.55 4.16; C12 -1.51 1.85 3.97; H13 -1.65 2.35 4.95; H14 -1.45 2.65 3.21; H15 -2.42 1.27 3.77; F16 -1.44 -1.62 2.15; W(s) 1.54 -1.47 0.21; W(s) 0.67 1.14 -0.03; W(s) -1.23 -1.55 0.15"}}, "run_times": ["a search for a fragment's poses with the learned potential PET-MAD (80 atoms): 1,056 s on 16 vCPUs (Intel Xeon).", "a search for a step's saddles with the learned potential PET-MAD (80 atoms): 1,227 s on 16 vCPUs (AMD EPYC).", "rev-vdW-DF2 search for a saddle and its ends in our DFT code, with the learned potential PET-MAD choosing the steps, 2 runs (80 atoms): 1,029 to 2,084 s each on 16 vCPUs (AMD EPYC, Intel Xeon).", "rev-vdW-DF2 relaxation of a slab in our DFT code (64 atoms): 78 s on 16 vCPUs (Intel Xeon).", "rev-vdW-DF2 single point on a slab in our DFT code, with a search for lower electronic states, 3 runs (64 to 80 atoms): 122 to 322 s each on 16 vCPUs (AMD EPYC, Intel Xeon).", "r²SCAN+rVV10 single point on a slab in our DFT code, with a search for lower electronic states, 2 runs (64 to 80 atoms): 151 to 367 s each on 16 vCPUs (AMD EPYC).", "optB88-vdW single point on a slab in our DFT code, with a search for lower electronic states, 2 runs (64 to 80 atoms): 45 to 241 s each on 16 vCPUs (AMD EPYC, Intel Xeon).", "RPBE single point on a slab in our DFT code, with a search for lower electronic states, 2 runs (64 to 80 atoms): 29 to 51 s each on 16 vCPUs (AMD EPYC).", "searches for saddles and their ends with a learned potential, and not DFT (80 atoms): 36 s on one shared H100.", "rev-vdW-DF2 force constants of an adsorbate by finite differences in our DFT code, 3 runs (80 atoms): 1,042 to 2,985 s each on 16 vCPUs (AMD EPYC, Intel Xeon)."]}